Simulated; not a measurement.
{"formula": "ZrO2", "space_group": "P2_1/c", "property": "Seebeck coefficient against doping and temperature", "of": {"carriers": "holes"}, "method": {"name": "Boltzmann equation at a constant relaxation time, on HSE06's bands with spin–orbit coupling, as our own script fitted them to its levels and r²SCAN's", "program": "The DFT code and BoltzTraP2 26.3.1", "known_error": "In our only tests with gaps over 1 eV in r²SCAN, on three oxides and TiCoSb, whose gaps reach 2.2 eV, it fell short of all 14 measured coefficients, typically by a third."}, "notes": ["BoltzTraP2 interpolated the bands from 251 k-points that symmetry leaves distinct, and misses further points near the edges by about 1 meV.", "Each mass is that of one parabolic band with as many holes and the same conductivity or Seebeck coefficient.", "While one sign of carrier conducts, the coefficient depends on how the relaxation time changes with energy, and not on its length. The second set of values has scattering in proportion to the density of states, which in doped crystals missed measurements by more, nearly always falling short, and sometimes had the wrong sign.", "Doping only moves the Fermi level in the static crystal's bands, which is crude at 10²¹ per cm³. Phonon drag and polarons are left out, and whether the crystal can be so doped or so heated isn't calculated.", "The remaining notes are on the crystal's structure and ground state.", "The gap in r²SCAN is typically 20 to 30% too narrow, by our tests."], "caution": "Some of these results are doubtful; see the notes after them.", "structure": {"cell": {"a": 5.154, "b": 5.226, "c": 5.332, "beta": 99.41}, "sites": [["Zr", "4e", 0.2239, 0.0422, 0.2903], ["O", "4e", 0.0503, 0.7428, 0.5224], ["O", "4e", 0.4313, 0.1673, 0.6551]], "relaxed_in": "r²SCAN", "starting_structure": "a measured one from the Crystallography Open Database"}, "values": {"net_doping_per_cm3": [1e+18, 1e+19, 1e+20, 1e+21], "seebeck_coefficient_microvolt_per_K": {"300 K": [680, 482, 287, 103], "600 K": [748, 550, 352, 156], "900 K": [786, 587, 389, 192]}, "seebeck_coefficient_with_scattering_by_density_of_states_microvolt_per_K": {"300 K": [625, 428, 244, 103], "600 K": [725, 527, 331, 140], "900 K": [758, 560, 362, 163]}, "seebeck_coefficient_by_axis_microvolt_per_K": {"best conducting": {"300 K": [690, 492, 296, 103], "600 K": [748, 549, 351, 151], "900 K": [778, 580, 381, 182]}, "second": {"300 K": [672, 474, 281, 104], "600 K": [745, 547, 349, 154], "900 K": [779, 580, 382, 184]}, "third": {"300 K": [629, 431, 238, 87], "600 K": [787, 589, 396, 251], "900 K": [898, 700, 504, 318]}}, "conductivity_over_relaxation_time_1e18_per_ohm_m_s": {"300 K": [0.012, 0.12, 1.2, 12], "600 K": [0.012, 0.12, 1.2, 11], "900 K": [0.011, 0.11, 1.1, 11]}, "conductivity_over_relaxation_time_by_axis_1e18_per_ohm_m_s": {"best conducting": {"300 K": [0.02, 0.2, 2.0, 21], "600 K": [0.02, 0.2, 2.0, 20], "900 K": [0.019, 0.19, 1.9, 18]}, "second": {"300 K": [0.014, 0.14, 1.4, 13], "600 K": [0.013, 0.13, 1.3, 13], "900 K": [0.012, 0.12, 1.2, 12]}, "third": {"300 K": [0.0017, 0.017, 0.15, 1.0], "600 K": [0.0014, 0.014, 0.14, 1.4], "900 K": [0.002, 0.02, 0.2, 2.3]}}, "fermi_level_below_the_valence_band_top_eV": {"300 K": [-0.13, -0.07, -0.01, 0.08], "600 K": [-0.33, -0.21, -0.08, 0.07], "900 K": [-0.53, -0.35, -0.17, 0.03]}, "conductivity_mass_in_electron_masses": {"300 K": [2.4, 2.4, 2.4, 2.4], "600 K": [2.4, 2.4, 2.4, 2.5], "900 K": [2.5, 2.5, 2.5, 2.6]}, "seebeck_mass_in_electron_masses": {"300 K": [4.3, 4.3, 4.3, 3.7], "600 K": [3.6, 3.6, 3.6, 3.2], "900 K": [3.2, 3.2, 3.2, 3.0]}, "highest_power_factor_over_relaxation_time_1e10_W_per_m_K2_s": {"300 K": 15, "600 K": 28, "900 K": 40}, "doping_at_that_power_factor_per_cm3": {"300 K": 5e+20, "600 K": 9e+20, "900 K": 1e+21}, "seebeck_coefficient_at_that_power_factor_microvolt_per_K": {"300 K": 157, "600 K": 169, "900 K": 192}, "gap_of_these_bands_eV": 5.21}, "ground_state": {"method": "r²SCAN", "program": "dft", "energy_above_hull_meV_per_atom": 0, "magnetic_order": "none"}, "notes_on_the_results": {"notes": ["The bands are r²SCAN's, corrected by a fit to HSE06's own levels at 45 k-points. Near the edges the fit misses a point that is left out of it by about 2 meV, on average.", "The bands have a gap of 5.21 eV, against a gap of 4.16 eV in r²SCAN with spin–orbit coupling.", "Within 0.3 eV of their top, the valence bands have maxima at Γ (one valley) and at Γ (one valley, 0.21 eV lower).", "The values without an axis are for grains of all orientations side by side. In so low a symmetry the axes are the conductivity's principal ones, which are found anew at each doping and temperature. It can conduct under 5% as well along the third as it does at best, so the coefficient there is of little use.", "The highest power factor is sought among the dopings of 10¹⁷ to 10²¹ per cm³ that give the coefficient the carriers' own sign, and leave the Fermi level within 0.5 eV of the gap. At 900 K it is still rising at one of those limits."]}, "run_times": {"this_property": ["r²SCAN+SOC single point with band energies, 5 runs (12 atoms, 72 k-points): from 26 s (bands at 14 k-points) to 66 s (bands at 101 k-points) on 16 vCPUs, summing to 4.0 min.", "Gaussian-process model of a hybrid's correction to the bands, 3 runs: 2 s each on 4 vCPUs (Intel Xeon), summing to 6 s.", "HSE06+SOC single point with band energies, 2 runs (12 atoms, 36 k-points, light settings): 6.3 min (bands at 13 k-points) and 8.1 min (bands at 18 k-points) on 16 vCPUs (Intel Xeon).", "BoltzTraP2, band interpolation and Boltzmann transport (12 atoms, 11 bands, 251 irreducible k-points): 7 s on 4 vCPUs (Intel Xeon).", "BoltzTraP2, band interpolation and search for valleys (12 atoms, 11 bands, 251 irreducible k-points): 2 s on 4 vCPUs (Intel Xeon).", "Together these used 4.9 vCPU-hours."]}}